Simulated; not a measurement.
{"title": "First ligand exchange, on hydroxylated hexagonal La₂O₃(0001), with 10.0 OH per nm²: Zr(NMe₂)₄ binds at O–H and loses NMe₂ as HNMe₂", "sort": "first ligand exchange", "process": "Steps of this sort occur in a precursor's half-cycle of atomic layer deposition. These molecules and this surface are one of many combinations that were calculated for comparison, and need not be a working process.", "equation": "O–H* + Zr(NMe₂)₄ → O–Zr(NMe₂)₃* + HNMe₂", "notation": "A star marks what is bound to the surface. NMe₂ is dimethylamido.", "surface": "hydroxylated hexagonal La₂O₃(0001), with 10.0 OH per nm²", "molecules": ["Zr(NMe₂)₄, tetrakis(dimethylamido)zirconium (TDMAZ)", "HNMe₂, dimethylamine"], "series": [{"series": "on several surfaces: Zr(NMe₂)₄ binds at X–H and loses NMe₂ as HNMe₂", "what_changes": "the surface", "here": "hydroxylated hexagonal La₂O₃(0001), with 10.0 OH per nm²"}, {"series": "on hydroxylated hexagonal La₂O₃(0001), with 10.0 OH per nm²: M(NMe₂)₄ binds at O–H and loses NMe₂ as HNMe₂", "what_changes": "the central atom M", "here": "Zr"}, {"series": "on hydroxylated hexagonal La₂O₃(0001), with 10.0 OH per nm²: ZrL₄ binds at O–H and loses L as HL", "what_changes": "the ligand L", "here": "NMe₂"}, {"series": "on hydroxylated hexagonal La₂O₃(0001), with 10.0 OH per nm²: a precursor of Zr binds at O–H and loses NMe₂ as HNMe₂", "what_changes": "the rest of the precursor", "here": "Zr(NMe₂)₄"}, {"series": "on hydroxylated hexagonal La₂O₃(0001), with 10.0 OH per nm²: Zr(NMe₂)₄ loses one NMe₂ after another, the first as it arrives from the gas", "what_changes": "the number of ligands already lost", "here": 0}], "method": {"slab": "The slab was cut from the bulk crystal, with 2 layers of five planes, of which the lowest is held. Water was split on it, at places that were sought with the learned potential PET-MAD and ranked in r²SCAN+rVV10. Its top layer is an oxyhydroxide, with one OH in twelve buried. Its back is bare and relaxed. The cell has r²SCAN+rVV10's own lattice constants. The ending has many forms. This is the lowest that a search found in this cell, and an adsorbate may bring about a lower one. For this record DFT relaxed all but the 45 held atoms of the slab's 108 (La₃₆H₁₂O₆₀), in a periodic cell of 11.79 by 11.79 Å at 120° (1.20 nm²) that is 30 Å high.", "dft": "Plane-wave PAW DFT in our DFT code, with a cutoff of 540 eV (around which the plane waves fade out), the Γ point alone, Gaussian smearing of 0.01 eV and a dipole correction. Each gas is one molecule in a box, at the same cutoff. Structures were converged on r²SCAN+rVV10's own forces, to 0.03 eV/Å unless a doubt says otherwise, by our optimiser, in which a learned potential only chooses the next point. Each energy is then a single point with a search for lower electronic states, magnetic ones included. The values in HSE06-D3(BJ), rev-vdW-DF2, RPBE and ωB97M-V are such single points on r²SCAN+rVV10's structures, and not those methods' own minima or saddles. RPBE has no dispersion term, so can put a state that dispersion binds, as it does a large adsorbed molecule, far too high.", "search": "Paths were searched with the potential PET-MAD (PET-MAD-S 1.6, learned from r²SCAN without spin), with D3(BJ) added. From 32 choices of reacting atoms it relaxed 300 poses with the bonds half made, tried to climb from 48 of them to saddles, and drove the bonds from 30 other starts, and found 69 paths, repeats included. The choices were of these sorts: at an OH bonded to two La, with that group's own hydrogen; at an OH bonded to three La, with that group's own hydrogen; at an OH bonded to three La, with the proton of a neighbour, an OH bonded to two La; at an OH bonded to two La, with the proton of a neighbour, an OH bonded to three La; at an OH bonded to three La, with that group's own hydrogen, from a start that also touches an OH bonded to three La. A second learned potential made 188 further searches for saddles and relaxed 200 poses of the adsorbed gas. The path that is given began as the second potential's proposal. 9 of the lowest paths were then tried in DFT. The record gives one that runs downhill from the gas if there is one, and otherwise the lowest, preferring those without side reactions. Each saddle has a negative curvature in DFT, and was followed down on both sides. A lower path, or another reaction altogether, may exist. Any barrier between the gas and the path's start wasn't searched for in DFT.", "zero_point_terms": "They are harmonic, from the vibrations of 15 atoms at and around the reacting bonds, with all the others held. Each is for r²SCAN+rVV10's own states, and needn't suit a method whose value is between others. None is given for a value whose free molecule isn't wholly among those atoms.", "warnings": "The optimiser's points go through the program's interface for dynamics, which can warn of a trajectory's energy whenever the search jumps to an unrelated structure. A real change of electronic state at a given structure shows against its single point, and is then listed as a doubt."}, "known_errors": ["This sort of step missed our check against measurements. Against 4 measured apparent activation energies, of silanes with silica's OH and of water with Al–CH₃, with zero-point terms added, r²SCAN+rVV10 was off by 0.27 eV on average (31% of their mean size), and too low in 2. On the same structures the error was 0.26 eV (30%) in HSE06-D3(BJ), 0.28 eV (33%) in rev-vdW-DF2, 0.48 eV (56%) in RPBE. Of 5 differences over 0.3 eV between those cases, r²SCAN+rVV10 had the right sign in 3, and was off by 0.45 eV (55%) on average. One reference was measured in supercritical CO₂, and one is our slope through two measured rates. No barrier of a metal precursor, or on a nitride, was checked. As a rough test of energies, one molecule's ligand exchanges in r²SCAN+rVV10 released this share of a whole cycle's measured heat, which includes the film's condensation: 72% for Al₂O₃.", "In 97 random steps of this kind, searched with one potential, a second search with twice the tries found a path more than 0.1 eV lower, or one with no barrier, in 16, where barriers averaged 0.9 eV. Three slower ones hadn't ended, and neither search can find a mechanism that wasn't among its routes.", "On our structures, mostly of non-metals, VASP's single points repeated 133 of r²SCAN+rVV10's barriers to 0.008 eV on average (1% of their mean size), and 159 reaction energies to 0.012 eV (1%). A finer k-mesh moved such values by under 0.01 eV on average (under 1%), and by 0.17 eV at most.", "Energies are electronic ones, extrapolated to no smearing, with no zero-point, thermal or entropy terms and no spin–orbit coupling. They hold for this slab and coverage, and the slab's size wasn't varied for this case."], "doubts": ["Some of these results are doubtful; see the notes after them."], "reacting_bonds": {"site_and_mechanism": "at an OH bonded to two La, with the proton of a neighbour, an OH bonded to three La", "bonds_to_form": ["H108–N111", "Zr109–O101"], "bonds_to_break": ["O87–H108"], "pairs_that_the_search_drew_together": ["H104–O87"], "bonds_free_to_break_or_stay": ["Zr109–N111", "O101–H104"]}, "outcome": "One saddle was found on the path. The path's largest rise is from the path's end to the products apart.", "values": [{"quantity": "barrier", "definition": "The energy of the saddle less that of the path's start.", "eV": {"r²SCAN+rVV10": 0.07, "HSE06-D3(BJ)": 0.08, "rev-vdW-DF2": 0.02, "RPBE": -0.04, "ωB97M-V": 0.15}, "agreement": "The slab's 4 methods with dispersion span 0.13 eV. RPBE, without dispersion, has the opposite sign to r²SCAN+rVV10.", "zero_point_term_to_add_eV": {"r²SCAN+rVV10": -0.1}}, {"quantity": "saddle's energy from the gas", "definition": "The energy of the saddle less that of the reactants apart. It's negative where the saddle lies below the gas's level.", "eV": {"r²SCAN+rVV10": -2.1, "HSE06-D3(BJ)": -2.27, "rev-vdW-DF2": -1.7, "RPBE": 0.71, "ωB97M-V": -2.06}, "agreement": "The slab's 4 methods with dispersion agree on the sign, and span 0.57 eV, or 27% of r²SCAN+rVV10's value. RPBE, without dispersion, has the opposite sign to r²SCAN+rVV10."}, {"quantity": "reverse barrier", "definition": "The energy of the saddle less that of the path's end.", "eV": {"r²SCAN+rVV10": 0.35, "HSE06-D3(BJ)": 0.34, "rev-vdW-DF2": 0.38, "RPBE": 0.59, "ωB97M-V": 0.41}, "agreement": "The slab's 4 methods with dispersion span 0.07 eV, or 20% of r²SCAN+rVV10's value.", "zero_point_term_to_add_eV": {"r²SCAN+rVV10": -0.16}}, {"quantity": "largest rise", "definition": "Each method's own largest rise from one state to a later one, between the reactants and the products, among the states that it calculated. In r²SCAN+rVV10 it's from the path's end to the products apart.", "eV": {"r²SCAN+rVV10": 0.82, "HSE06-D3(BJ)": 0.78, "rev-vdW-DF2": 0.69, "RPBE": 0.75, "ωB97M-V": 0.88}, "agreement": "The slab's 4 methods with dispersion span 0.19 eV, or 23% of r²SCAN+rVV10's value."}, {"quantity": "adsorption energy", "definition": "The energy of the path's start less that of the reactants apart. It's negative where the gas binds, before it reacts. Only places near the reacting sites were searched.", "eV": {"r²SCAN+rVV10": -2.16, "HSE06-D3(BJ)": -2.35, "rev-vdW-DF2": -1.72, "RPBE": 0.75, "ωB97M-V": -2.21}, "agreement": "The slab's 4 methods with dispersion agree on the sign, and span 0.63 eV, or 29% of r²SCAN+rVV10's value. RPBE, without dispersion, has the opposite sign to r²SCAN+rVV10."}, {"quantity": "reaction energy", "definition": "The energy of the products apart less that of the reactants apart. It's negative where the step releases energy. The surface after was relaxed from this path's end, and may not be in its lowest form.", "eV": {"r²SCAN+rVV10": -1.63, "HSE06-D3(BJ)": -1.83, "rev-vdW-DF2": -1.4, "RPBE": -0.25, "ωB97M-V": -1.59}, "agreement": "The slab's 4 methods with dispersion agree on the sign, and span 0.43 eV, or 26% of r²SCAN+rVV10's value. RPBE, without dispersion, has the same sign as r²SCAN+rVV10."}, {"quantity": "reaction energy to the lowest product found", "definition": "The same equation's energy, to the lowest product of a separate search over sites and conformers, which a learned potential proposed and DFT relaxed. No path to that product was calculated. This case's series take this value. Its route or site, before it relaxed: at an OH bonded to two La, with the proton of a neighbour, an OH bonded to three La. In it O93 is bonded to Zr109, La74 and La78; O101 is bonded to H104, Zr109, La78 and La80; Zr109 is bonded to O93, N129, N138, N120, O101 and O88.", "eV": {"r²SCAN+rVV10": -2.39, "HSE06-D3(BJ)": -2.62, "rev-vdW-DF2": -2.02, "RPBE": -0.54, "ωB97M-V": -2.52}, "agreement": "The slab's 4 methods with dispersion agree on the sign, and span 0.60 eV, or 25% of r²SCAN+rVV10's value. RPBE, without dispersion, has the same sign as r²SCAN+rVV10."}, {"quantity": "reaction energy before anything leaves", "definition": "The energy of the path's end less that of the reactants apart.", "eV": {"r²SCAN+rVV10": -2.44, "HSE06-D3(BJ)": -2.61, "rev-vdW-DF2": -2.08, "RPBE": 0.12, "ωB97M-V": -2.47}, "agreement": "The slab's 4 methods with dispersion agree on the sign, and span 0.53 eV, or 22% of r²SCAN+rVV10's value. RPBE, without dispersion, has the opposite sign to r²SCAN+rVV10."}, {"quantity": "desorption energy of what leaves", "definition": "The energy of the products apart less that of the path's end. It includes the surface's relaxation afterwards, and no barrier to it was searched for.", "eV": {"r²SCAN+rVV10": 0.82, "HSE06-D3(BJ)": 0.78, "rev-vdW-DF2": 0.69, "RPBE": -0.37, "ωB97M-V": 0.88}, "agreement": "The slab's 4 methods with dispersion agree on the sign, and span 0.19 eV, or 23% of r²SCAN+rVV10's value. RPBE, without dispersion, has the opposite sign to r²SCAN+rVV10."}], "rate_constants": {"about": "log₁₀ of rates in s⁻¹ over one saddle at one site, by harmonic transition-state theory. Each takes its method's energies, and r²SCAN+rVV10's quantum vibrations of the atoms that the zero-point terms cover, with those under 50 cm⁻¹ raised to that. The spread is that of the methods with dispersion. It isn't the whole error, since tunnelling, other paths, anharmonic motion and the other atoms' entropy are left out. None is given where a barrier is too low for the theory, or from a molecule that the method binds by under 3kT. They haven't been checked against measurements, and aren't rates of growth or etching.", "tables": [{"of": "Backwards from the path's end over the saddle. The molecule can desorb instead, so this doesn't rank gases by how readily they react.", "rates": [{"celsius": 100, "log10_per_second": {"r²SCAN+rVV10": 10.2, "HSE06-D3(BJ)": 10.3, "rev-vdW-DF2": 9.7, "RPBE": null, "ωB97M-V": 9.3}, "spread_in_decades": 1.0}, {"celsius": 200, "log10_per_second": {"r²SCAN+rVV10": 10.8, "HSE06-D3(BJ)": 10.9, "rev-vdW-DF2": 10.4, "RPBE": null, "ωB97M-V": 10.1}, "spread_in_decades": 0.8}, {"celsius": 300, "log10_per_second": {"r²SCAN+rVV10": 11.2, "HSE06-D3(BJ)": 11.3, "rev-vdW-DF2": 10.9, "RPBE": null, "ωB97M-V": 10.6}, "spread_in_decades": 0.7}, {"celsius": 400, "log10_per_second": {"r²SCAN+rVV10": 11.5, "HSE06-D3(BJ)": 11.5, "rev-vdW-DF2": 11.2, "RPBE": null, "ωB97M-V": 11.0}, "spread_in_decades": 0.5}]}]}, "notes": ["The first search's path had its top at -1.59 eV from the reactants apart in r²SCAN+rVV10, and a saddle at which none of the step's bonds was clearly changing. So the search was repeated from another seed. This record gives the second path. The first's last energy is -2.31 eV."], "states": {"about": "All of these are r²SCAN+rVV10's, unless a key names another method. An atom's number is its place in the cell, and a bonded neighbour is any atom within about 1.3 times the sum of the covalent radii, which at a saddle can be a mere contact. Energies count from the surface before the step, with any arriving gas far away. An imaginary wavenumber is from DFT's curvature along a direction that the optimiser's model gave, so its size is a lower limit. Stiff vibrations are the harmonic ones above 1300 cm⁻¹, of the atoms around the reacting bonds alone. A slab's gap and edges are those of the whole thin slab at its k-points, surface states and underside included, so they aren't the material's own. Where a molecule has no bound empty level, its LUMO is a state of its box. The dipole is the whole cell's, and is positive where its positive end is on top.", "in_order": [{"state": "the surface before the step", "is": "a minimum", "lengths_Å": {"O87–H108": 0.96, "H104–O87": 2.69, "O101–H104": 0.96}, "stiff_vibrations_per_cm": [3824, 3828], "bonded_neighbours_Å": {"O87": "H108 0.96, La78 2.47, La79 2.52, La75 2.63", "O101": "H104 0.96, La80 2.48, La78 2.50", "H104": "O101 0.96", "H108": "O87 0.96"}, "bader_charges_e": {"O87": -1.29, "O101": -1.28, "H104": 0.53, "H108": 0.53}, "gap_eV": {"r²SCAN+rVV10": 3.76, "HSE06-D3(BJ)": 4.39}, "band_edges_from_the_vacuum_eV": {"r²SCAN+rVV10": {"highest_filled": -4.61, "lowest_empty": -0.85}, "HSE06-D3(BJ)": {"highest_filled": -5.22, "lowest_empty": -0.83}}, "dipole_e_Å": 0.69}, {"state": "the arriving gas", "is": "a molecule of ZrC₈H₂₄N₄", "lengths_Å": {"Zr109–N111": 2.06}, "bonded_neighbours_Å": {"Zr109": "N138 2.06, N120 2.06, N129 2.06, N111 2.06", "N111": "C112 1.44, C110 1.45, Zr109 2.06"}, "bader_charges_e": {"Zr109": 2.36, "N111": -1.26}, "homo_lumo_gap_eV": {"r²SCAN+rVV10": 4.14, "HSE06-D3(BJ)": 4.75}}, {"state": "the path's start", "is": "a minimum", "energy_eV": -2.16, "lengths_Å": {"H108–N111": 1.92, "Zr109–O101": 2.21, "O87–H108": 0.99, "H104–O87": 2.71, "Zr109–N111": 2.28, "O101–H104": 0.97}, "stiff_vibrations_per_cm": [3194, 3763], "bonded_neighbours_Å": {"O87": "H108 0.99, La78 2.45, La79 2.49, La75 2.60", "O101": "H104 0.97, Zr109 2.21, La80 2.55, La78 2.64", "H104": "O101 0.97", "H108": "O87 0.99", "Zr109": "N138 2.11, N120 2.13, N129 2.20, N111 2.28, O101 2.21, O93 2.23, C139 2.84", "N111": "C112 1.45, C110 1.45, Zr109 2.28"}, "bader_charges_e": {"O87": -1.34, "O101": -1.28, "H104": 0.55, "H108": 0.58, "Zr109": 2.53, "N111": -1.21, "sum over the atoms from the gas": -0.08}, "gap_eV": {"r²SCAN+rVV10": 2.64, "HSE06-D3(BJ)": 3.37}, "dipole_e_Å": 0.04, "other_bonds_since_the_reactants": "O93–Zr109 formed"}, {"state": "the saddle", "is": "a saddle", "energy_eV": -2.1, "lengths_Å": {"H108–N111": 1.41, "Zr109–O101": 2.21, "O87–H108": 1.15, "H104–O87": 2.72, "Zr109–N111": 2.43, "O101–H104": 0.97}, "angles_deg": {"O87–H108–N111": 176, "Zr109–N111–H108": 110, "N111–Zr109–O101": 79, "H104–O101–Zr109": 107}, "imaginary_wavenumber_per_cm": 476, "stiff_vibrations_per_cm": [1386, 1474, 3763], "bonded_neighbours_Å": {"O87": "H108 1.15, La78 2.41, La79 2.47, La75 2.53", "O101": "H104 0.97, Zr109 2.21, La80 2.54, La78 2.68", "H104": "O101 0.97", "H108": "O87 1.15", "Zr109": "N120 2.10, N138 2.11, N129 2.17, N111 2.43, O101 2.21, O93 2.21", "N111": "C112 1.45, C110 1.46, Zr109 2.43"}, "bader_charges_e": {"O87": -1.35, "O101": -1.28, "H104": 0.55, "H108": 0.55, "Zr109": 2.53, "N111": -1.19}, "gap_eV": {"r²SCAN+rVV10": 2.87, "HSE06-D3(BJ)": 3.57}, "dipole_e_Å": 0.22, "other_bonds_since_the_reactants": "O93–Zr109 formed"}, {"state": "the path's end", "is": "a minimum", "energy_eV": -2.44, "lengths_Å": {"H108–N111": 1.04, "Zr109–O101": 2.19, "O87–H108": 1.81, "H104–O87": 2.81, "Zr109–N111": 2.61, "O101–H104": 0.97}, "stiff_vibrations_per_cm": [1343, 1539, 3000, 3747], "bonded_neighbours_Å": {"O87": "La78 2.32, La79 2.39, La75 2.40", "O101": "H104 0.97, Zr109 2.19, La80 2.60, La78 2.70", "H104": "O101 0.97", "H108": "N111 1.04", "Zr109": "N120 2.11, N138 2.11, N129 2.13, N111 2.61, O101 2.19, O93 2.19", "N111": "H108 1.04, C112 1.46, C110 1.47, Zr109 2.61"}, "bader_charges_e": {"O87": -1.35, "O101": -1.29, "H104": 0.56, "H108": 0.45, "Zr109": 2.53, "N111": -1.13}, "gap_eV": {"r²SCAN+rVV10": 3.15, "HSE06-D3(BJ)": 3.81}, "dipole_e_Å": 0.47, "other_bonds_since_the_reactants": "O93–Zr109 formed"}, {"state": "the surface after the step", "is": "a minimum", "lengths_Å": {"Zr109–O101": 2.15, "H104–O87": 2.07, "O101–H104": 0.98}, "stiff_vibrations_per_cm": [3536], "bonded_neighbours_Å": {"O87": "La78 2.32, La75 2.37, La79 2.40", "O101": "H104 0.98, Zr109 2.15, La80 2.63, La78 2.67", "H104": "O101 0.98, La78 2.69", "Zr109": "N120 2.09, N129 2.09, N138 2.10, O93 2.12, O101 2.15, C139 2.89"}, "bader_charges_e": {"O87": -1.35, "O101": -1.31, "H104": 0.58, "Zr109": 2.49}, "gap_eV": {"r²SCAN+rVV10": 3.38, "HSE06-D3(BJ)": 4.02}, "band_edges_from_the_vacuum_eV": {"r²SCAN+rVV10": {"highest_filled": -4.49, "lowest_empty": -1.11}, "HSE06-D3(BJ)": {"highest_filled": -5.08, "lowest_empty": -1.06}}, "dipole_e_Å": 0.51, "other_bonds_since_the_reactants": "O93–Zr109 formed"}, {"state": "the leaving gas", "is": "a molecule of C₂H₇N", "lengths_Å": {"H108–N111": 1.01}, "stiff_vibrations_per_cm": [1477, 3517], "bonded_neighbours_Å": {"H108": "N111 1.01", "N111": "H108 1.01, C110 1.45, C112 1.45"}, "bader_charges_e": {"H108": 0.34, "N111": -1.03}, "homo_lumo_gap_eV": {"r²SCAN+rVV10": 5.15, "HSE06-D3(BJ)": 5.61}}]}, "structures": {"about": "Positions in Å of the reacting groups and the atoms that hold them, with the vacuum along +z. The slab is periodic in its plane, so two bonded atoms may be printed a cell apart. The minima and saddles are r²SCAN+rVV10's.", "the path's start": "La75 2.02 1.40 15.76; La78 5.88 0.79 15.68; La79 3.72 4.60 15.90; La80 3.85 -2.23 15.93; O87 4.25 2.31 16.72; O93 7.13 -0.37 17.59; O101 4.60 -0.47 17.62; H104 3.74 -0.09 17.87; H108 4.59 2.18 17.64; Zr109 5.86 -0.24 19.42; C110 4.00 2.48 19.80; N111 5.30 1.96 19.41; C112 6.25 3.04 19.58; H113 3.95 2.76 20.86; H114 3.76 3.42 19.25; H115 3.21 1.75 19.61; H116 6.08 3.87 18.86; H117 7.28 2.68 19.46; H118 6.20 3.50 20.58; C119 2.94 -1.38 20.12; N120 4.04 -0.55 20.50; C121 3.80 0.05 21.79; H122 2.01 -0.79 19.93; H123 3.18 -1.96 19.22; H124 2.66 -2.11 20.91; H125 4.57 0.78 22.04; H126 3.77 -0.71 22.59; H127 2.83 0.58 21.82; C128 7.75 -2.76 19.74; N129 6.36 -2.35 19.83; C130 5.65 -3.33 20.62; H131 8.23 -2.83 20.73; H132 8.33 -2.05 19.15; H133 7.84 -3.77 19.27; H134 4.62 -3.03 20.78; H135 5.65 -4.33 20.13; H136 6.12 -3.48 21.61; C137 8.99 0.85 19.98; N138 7.69 0.35 20.28; C139 7.51 0.15 21.69; H140 9.11 1.06 18.91; H141 9.22 1.80 20.50; H142 9.80 0.15 20.26; H143 7.51 1.09 22.27; H144 6.54 -0.34 21.89; H145 8.27 -0.52 22.13", "the saddle": "La75 2.05 1.42 15.79; La78 5.83 0.82 15.72; La79 3.74 4.57 15.91; La80 3.83 -2.23 15.92; O87 4.23 2.30 16.74; O93 7.11 -0.36 17.64; O101 4.55 -0.53 17.67; H104 3.71 -0.11 17.88; H108 4.65 2.15 17.79; Zr109 5.83 -0.33 19.45; C110 3.82 2.26 19.76; N111 5.10 1.97 19.12; C112 5.97 3.08 19.44; H113 3.86 2.22 20.85; H114 3.48 3.29 19.52; H115 3.04 1.56 19.43; H116 5.64 4.02 18.95; H117 7.00 2.90 19.14; H118 6.01 3.29 20.52; C119 2.84 -1.28 20.28; N120 4.09 -0.64 20.58; C121 4.12 -0.21 21.96; H122 1.99 -0.58 20.27; H123 2.90 -1.77 19.30; H124 2.59 -2.07 21.01; H125 5.02 0.38 22.17; H126 4.11 -1.07 22.66; H127 3.26 0.42 22.22; C128 7.76 -2.82 19.77; N129 6.38 -2.39 19.86; C130 5.62 -3.41 20.54; H131 8.19 -3.02 20.76; H132 8.37 -2.04 19.30; H133 7.86 -3.75 19.18; H134 4.58 -3.12 20.64; H135 5.66 -4.38 20.00; H136 6.02 -3.61 21.55; C137 8.69 1.14 20.09; N138 7.54 0.37 20.48; C139 7.73 -0.16 21.82; H140 8.64 1.45 19.04; H141 8.82 2.07 20.69; H142 9.63 0.57 20.21; H143 7.71 0.63 22.59; H144 6.95 -0.89 22.06; H145 8.70 -0.68 21.92", "the path's end": "La75 2.05 1.41 15.78; La78 5.76 0.87 15.78; La79 3.72 4.53 15.88; La80 3.83 -2.23 15.91; O87 4.13 2.29 16.60; O93 7.09 -0.37 17.71; O101 4.54 -0.52 17.74; H104 3.66 -0.15 17.92; H108 4.82 2.14 18.26; Zr109 5.83 -0.46 19.51; C110 3.74 2.19 19.94; N111 5.03 2.01 19.28; C112 5.93 3.09 19.69; H113 3.83 2.01 21.01; H114 3.37 3.22 19.81; H115 3.01 1.49 19.54; H116 5.47 4.08 19.52; H117 6.86 3.06 19.13; H118 6.16 3.00 20.75; C119 2.84 -1.33 20.31; N120 4.10 -0.73 20.67; C121 4.12 -0.40 22.08; H122 2.00 -0.61 20.34; H123 2.89 -1.76 19.31; H124 2.56 -2.15 21.00; H125 5.02 0.15 22.34; H126 4.07 -1.29 22.72; H127 3.26 0.24 22.36; C128 7.76 -2.90 19.80; N129 6.38 -2.48 19.91; C130 5.62 -3.53 20.55; H131 8.20 -3.14 20.78; H132 8.38 -2.11 19.35; H133 7.86 -3.81 19.17; H134 4.58 -3.24 20.66; H135 5.66 -4.47 19.97; H136 6.01 -3.77 21.56; C137 8.55 1.18 20.23; N138 7.46 0.32 20.60; C139 7.70 -0.27 21.90; H140 8.46 1.53 19.20; H141 8.63 2.07 20.87; H142 9.52 0.65 20.31; H143 7.66 0.48 22.71; H144 6.96 -1.04 22.13; H145 8.70 -0.74 21.95"}, "notes_on_the_results": {"doubts": ["This path's product lies 0.8 eV above the lowest that was found in r²SCAN+rVV10, so the rise to it is this path's alone, and the step's may be far lower."]}, "run_times": ["search for the step's paths with the learned potential PET-MAD and D3(BJ), 2 runs (145 atoms): 7,164 to 8,788 s each on 16 vCPUs (AMD EPYC).", "first guesses at the step's saddles with the learned potential PET-MAD and D3(BJ), 2 runs (145 atoms): 700 to 703 s each on 16 vCPUs (AMD EPYC).", "searches for saddles and their ends with a learned potential, and not DFT, 6 runs (145 atoms): 29 to 225 s each on one shared H100.", "turning groups about their bonds, with no energies, 2 runs: 3 to 4 s each on 4 vCPUs (AMD EPYC).", "relaxations with a learned potential, and not DFT, 3 runs (135 to 145 atoms): 44 to 80 s each on one shared H100.", "checks of the proposed structures with the learned potential PET-MAD and D3(BJ), 3 runs (145 atoms): 116 to 1,095 s each on 8 vCPUs (AMD EPYC).", "r²SCAN+rVV10 relaxation in our DFT code, with the learned potential PET-MAD choosing the steps, 17 runs (108 to 145 atoms): 58 to 628 s each on 16 vCPUs (AMD EPYC, Intel Xeon).", "r²SCAN+rVV10 single point in our DFT code, with a search for lower electronic states, 23 runs (108 to 145 atoms): 65 to 450 s each on 16 vCPUs (AMD EPYC, Intel Xeon).", "r²SCAN+rVV10 relaxation of a molecule in our DFT code, with the learned potential PET-MAD choosing the steps (37 atoms): 56 s on 16 vCPUs (AMD EPYC).", "r²SCAN+rVV10 single point of a molecule in our DFT code, with a search for lower electronic states (37 atoms): 48 s on 16 vCPUs (AMD EPYC).", "r²SCAN+rVV10 search for saddles and their ends in our DFT code, with the learned potential PET-MAD choosing the steps, 2 runs (145 atoms): 1,787 to 3,987 s each on 16 vCPUs (AMD EPYC, Intel Xeon).", "search for the lowest product with the learned potential PET-MAD and D3(BJ) (145 atoms): 544 s on 16 vCPUs (Intel Xeon).", "relaxations with the learned potential PET-MAD and D3(BJ) (135 atoms): 180 s on 16 vCPUs (Intel Xeon).", "r²SCAN+rVV10 relaxation of a molecule in our DFT code, with the learned potential PET-MAD choosing the steps, 4 runs (10 atoms): 21 to 89 s each on 8 vCPUs (AMD EPYC, Intel Xeon).", "r²SCAN+rVV10 single point of a molecule in our DFT code, with a search for lower electronic states, 4 runs (10 atoms): 19 to 30 s each on 8 vCPUs (AMD EPYC, Intel Xeon).", "rev-vdW-DF2 single point in our DFT code, with a search for lower electronic states, 2 runs (108 to 135 atoms): 65 to 98 s each on 16 vCPUs (AMD EPYC).", "RPBE single point in our DFT code, with a search for lower electronic states, 2 runs (108 to 135 atoms): 53 to 57 s each on 16 vCPUs (AMD EPYC).", "HSE06-D3(BJ) single point in our DFT code, with a search for lower electronic states (135 atoms): 16 s on one H100.", "ωB97M-V single point in our DFT code, with a search for lower electronic states (135 atoms): 34 s on one H100.", "rev-vdW-DF2 single point of a molecule in our DFT code, with a search for lower electronic states (37 atoms): 21 s on 16 vCPUs (AMD EPYC).", "RPBE single point of a molecule in our DFT code, with a search for lower electronic states (37 atoms): 14 s on 16 vCPUs (AMD EPYC).", "HSE06-D3(BJ) single point of a molecule in our DFT code, with a search for lower electronic states (37 atoms): 14 s on one H200.", "ωB97M-V single point of a molecule in our DFT code, with a search for lower electronic states (37 atoms): 23 s on one H200.", "rev-vdW-DF2 single point of a molecule in our DFT code, with a search for lower electronic states, 2 runs (10 atoms): 15 to 38 s each on 8 vCPUs (AMD EPYC, Intel Xeon).", "RPBE single point of a molecule in our DFT code, with a search for lower electronic states, 2 runs (10 atoms): 8 to 28 s each on 8 vCPUs (AMD EPYC, Intel Xeon).", "HSE06-D3(BJ) single point of a molecule in our DFT code, with a search for lower electronic states, 2 runs (10 atoms): 19 to 36 s each on 8 vCPUs (AMD EPYC, Intel Xeon).", "ωB97M-V single point of a molecule in our DFT code, with a search for lower electronic states, 2 runs (10 atoms): 45 to 110 s each on 8 vCPUs (AMD EPYC).", "HSE06-D3(BJ) single point in our DFT code, with a search for lower electronic states (108 atoms): 20 s on one H200.", "ωB97M-V single point in our DFT code, with a search for lower electronic states (108 atoms): 35 s on one H200.", "rev-vdW-DF2 single points on 4 structures in our DFT code, with a search for lower electronic states, 2 runs (145 atoms): 317 to 329 s each on 16 vCPUs (AMD EPYC).", "RPBE single points on 4 structures in our DFT code, with a search for lower electronic states, 2 runs (145 atoms): 154 to 227 s each on 16 vCPUs (AMD EPYC).", "HSE06-D3(BJ) single points on 4 structures in our DFT code, with a search for lower electronic states, 2 runs (145 atoms): 62 to 99 s each on one H100.", "ωB97M-V single points on 4 structures in our DFT code, with a search for lower electronic states, 2 runs (145 atoms): 140 to 150 s each on one H100.", "r²SCAN+rVV10 force constants by finite differences in our DFT code, 12 runs (37 to 145 atoms): 471 to 3,085 s each on 16 vCPUs (AMD EPYC, Intel Xeon).", "r²SCAN+rVV10 force constants by finite differences in our DFT code, 2 runs (10 atoms): 69 to 165 s each on 8 vCPUs (AMD EPYC)."]}